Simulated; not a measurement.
{"formula": "La2O3", "space_group": "P-3m1", "property": "a dopant's or impurity's charge states, levels and formation energy", "of": {"defect": "interstitial P"}, "series": ["Guests between the atoms in La2O3 (P-3m1)", "P between the atoms in different crystals"], "results": {"r²SCAN": {"method": {"name": "r²SCAN supercell at one k-point, searched from several starting structures in PBEsol, corrected for its size, and set against HSE06's band edges", "program": "VASP 6.6.1 for the supercells and the alignment of the band edges, and our DFT code for the host's permittivities, gap in HSE06 and competing phases, with our own scripts for the search, the relaxations and the size correction", "known_error": "As it's run here, against 10 measured levels of interstitials (all in Si or Ge), this method was 0.08 eV off on average, or 7% of the gap (18% at worst), where guessing mid-gap is 27% off. Any that it didn't find in the gap (2) count as at its edge. That passed our mark. The tests of the method as it's run here weren't blind: the calculation, and our rules for which values count, were refined after results on those cases had been seen, though nothing was fitted to them. Formation energies were checked only for 8 interstitial 3d metals in Si, and were 0.43 eV (16%) from measured ones on average, and mostly too low.", "formation_energies": "They are VASP's, and aren't shifted to our DFT code's, since no repeat in that code gave one. Only one of the host's elements is set by our DFT code's formation energy of the host. VASP's PAW files here are lighter, and on 247 binary compounds such files' formation energies differed from our DFT code's by 2% on average, but by up to 0.6 eV an ion in oxides."}, "values": {"stable_charges": null, "transition_levels": null, "formation_energy_with_fermi_level_at_valence_band_top_eV": null, "formation_energy_with_fermi_level_in_mid_gap_eV": null}}, "HSE06": {"method": {"name": "HSE06 supercell at one k-point, with the atoms relaxed from where r²SCAN left them after a search in PBEsol, and corrected for its size", "program": "Our DFT code, after the semilocal runs in VASP 6.6.1, with our own scripts for the search, the relaxations and the size correction", "known_error": "As it's run here, against 9 measured levels of interstitials (all in Si or Ge), this method was 0.13 eV off on average, or 12% of the gap (28% at worst), where guessing mid-gap is 26% off. Any that it didn't find in the gap (2) count as at its edge. That missed our pass mark, since it lacked over a fifth of the levels. It gave no value for 1 more. The tests of the method as it's run here weren't blind: the calculation, and our rules for which values count, were refined after results on those cases had been seen, though nothing was fitted to them."}, "values": {"stable_charges": null, "transition_levels": null}}, "DD-RSH-CAM": {"method": {"name": "DD-RSH-CAM supercell at one k-point, with the atoms relaxed from where r²SCAN left them after a search in PBEsol, and corrected for its size", "program": "Our DFT code, after the semilocal runs in VASP 6.6.1, with our own scripts for the search, the relaxations and the size correction", "known_error": "As it's run here, against 9 measured levels of interstitials (all in Si or Ge), this method was 0.23 eV off on average, or 20% of the gap (54% at worst), and mostly too high, where guessing mid-gap is 26% off. Any that it didn't find in the gap (2) count as at its edge. That missed our pass mark, since it lacked over a fifth of the levels. It gave no value for 1 more. The tests of the method as it's run here weren't blind: the calculation, and our rules for which values count, were refined after results on those cases had been seen, though nothing was fitted to them."}, "values": {"stable_charges": null, "transition_levels": null}}}, "agreement": "No functional gave this defect settled charges or levels, so there are none to compare.", "explaining_quantities": {"about": "These are for the first supercell, and the charges that came out stable, except those whose energy is only an estimate. Each functional relaxes from the last one's structure, and stops once it's predicted to gain under 8 meV more (16 in r²SCAN, after its first step), so distances may be a few hundredths of an Å off its own minimum, or still the last one's. One k-point can split bonds that should be equal, by as much as 6% for a soft centre in a narrow gap, and so a splitting of that size doesn't show a real distortion. A guest's move off its site may be false too. Orbitals are Kohn–Sham ones at the supercell's one k-point, which misses the band edges, and count from that functional's own valence-band top with no correction for the cell's charge, so they aren't transition levels. The nearest atoms needn't all be bonded.", "host_band_edges_on_r²SCAN's_structure_with_the_mean_potentials_aligned": {"r²SCAN": {"valence_band_top_eV": 0.0, "conduction_band_bottom_eV": 4.24}, "HSE06": {"valence_band_top_eV": -0.69, "conduction_band_bottom_eV": 4.59}}, "r²SCAN": {"moments_and_shares": "within VASP's atomic spheres", "by_charge": {"+5": {"is_settled": false, "nearest_atoms_Å": {"O": [1.53, 1.54, 1.54, 1.54]}, "largest_move_of_a_host_atom_Å": 0.82, "the_cell's_moment_μB": 0, "highest_filled_orbital": {"eV": -0.1, "percent_on_the_guest": 0}, "lowest_empty_orbital": {"eV": 4.18, "percent_on_the_guest": 0}}, "+3": {"is_settled": false, "nearest_atoms_Å": {"O": [1.6, 1.61, 1.61, 2.94]}, "largest_move_of_a_host_atom_Å": 0.86, "the_cell's_moment_μB": 0, "highest_filled_orbital": {"eV": 0.69, "percent_on_the_guest": 28}, "lowest_empty_orbital": {"eV": 4.2, "percent_on_the_guest": 1}}, "-1": {"is_settled": false, "nearest_atoms_Å": {"O": [1.68], "La": [2.83, 2.83, 2.88]}, "largest_move_of_a_host_atom_Å": 1.59, "the_cell's_moment_μB": 0, "highest_filled_orbital": {"eV": 1.54, "percent_on_the_guest": 36}, "lowest_empty_orbital": {"eV": 4.14, "percent_on_the_guest": 7}}, "-3": {"is_settled": false, "nearest_atoms_Å": {"La": [2.75, 2.77, 2.78, 2.87, 2.9, 2.9], "O": [2.83, 3.15, 3.18, 3.19, 3.28, 3.31]}, "largest_move_of_a_host_atom_Å": 2.7, "the_cell's_moment_μB": 0, "highest_filled_orbital": {"eV": 1.86, "percent_on_the_guest": 39}, "lowest_empty_orbital": {"eV": 4.27, "percent_on_the_guest": 0}}}}, "HSE06": {"moments_and_shares": "Hirshfeld's and Voronoi's, in our DFT code", "by_charge": {"+5": {"is_settled": false, "nearest_atoms_Å": {"O": [1.53, 1.54, 1.54, 1.54]}, "largest_move_of_a_host_atom_Å": 0.83, "the_cell's_moment_μB": 0, "highest_filled_orbital": {"eV": -0.13, "percent_on_the_guest": 0}, "lowest_empty_orbital": {"eV": 5.24, "percent_on_the_guest": 0}}, "+3": {"is_settled": false, "nearest_atoms_Å": {"O": [1.6, 1.61, 1.61, 2.93]}, "largest_move_of_a_host_atom_Å": 0.86, "the_cell's_moment_μB": 0, "highest_filled_orbital": {"eV": 0.79, "percent_on_the_guest": 37}, "lowest_empty_orbital": {"eV": 5.23, "percent_on_the_guest": 3}}, "-1": {"is_settled": false, "nearest_atoms_Å": {"O": [1.68], "La": [2.83, 2.83, 2.88]}, "largest_move_of_a_host_atom_Å": 1.59, "the_cell's_moment_μB": 0, "highest_filled_orbital": {"eV": 1.76, "percent_on_the_guest": 50}, "lowest_empty_orbital": {"eV": 5.18, "percent_on_the_guest": 20}}, "-3": {"is_settled": false, "nearest_atoms_Å": {"La": [2.74, 2.77, 2.78, 2.87, 2.88, 2.89], "O": [2.83, 3.16, 3.18, 3.19, 3.28, 3.31]}, "largest_move_of_a_host_atom_Å": 2.71, "the_cell's_moment_μB": 0, "highest_filled_orbital": {"eV": 2.08, "percent_on_the_guest": 53}, "lowest_empty_orbital": {"eV": 5.27, "percent_on_the_guest": 4}}}}, "DD-RSH-CAM": {"moments_and_shares": "Hirshfeld's and Voronoi's, in our DFT code", "by_charge": {"+5": {"is_settled": false, "nearest_atoms_Å": {"O": [1.51, 1.52, 1.52, 1.52]}, "largest_move_of_a_host_atom_Å": 0.85, "the_cell's_moment_μB": 0, "highest_filled_orbital": {"eV": -0.14, "percent_on_the_guest": 0}, "lowest_empty_orbital": {"eV": 6.26, "percent_on_the_guest": 0}}, "+3": {"is_settled": false, "nearest_atoms_Å": {"O": [1.58, 1.59, 1.59, 2.94]}, "largest_move_of_a_host_atom_Å": 0.86, "the_cell's_moment_μB": 0, "highest_filled_orbital": {"eV": 1.04, "percent_on_the_guest": 41}, "lowest_empty_orbital": {"eV": 6.27, "percent_on_the_guest": 2}}, "-1": {"is_settled": false, "nearest_atoms_Å": {"O": [1.65], "La": [2.84, 2.84, 2.89]}, "largest_move_of_a_host_atom_Å": 1.57, "the_cell's_moment_μB": 0, "highest_filled_orbital": {"eV": 2.04, "percent_on_the_guest": 53}, "lowest_empty_orbital": {"eV": 6.25, "percent_on_the_guest": 16}}, "-3": {"is_settled": false, "nearest_atoms_Å": {"La": [2.74, 2.78, 2.78, 2.87, 2.88, 2.9], "O": [2.84, 3.17, 3.19, 3.2, 3.29, 3.31]}, "largest_move_of_a_host_atom_Å": 2.72, "the_cell's_moment_μB": 0, "highest_filled_orbital": {"eV": 2.34, "percent_on_the_guest": 55}, "lowest_empty_orbital": {"eV": 6.3, "percent_on_the_guest": 4}}}}}, "structure": {"host": {"relaxed_in": "r²SCAN", "relaxed_by": "our DFT code", "cell": {"a": 3.935, "c": 6.127}, "sites": [["La", "2d", "1/3", "2/3", 0.2462], ["O", "1a", 0, 0, 0], ["O", "2d", "1/3", "2/3", 0.6461]], "starting_structure": "a calculated one from the Materials Project"}, "defect_in_r²SCAN": {"supercell_vectors_Å": [[7.871, 0.0, -6.127], [-3.935, 6.816, -6.127], [3.935, 6.816, 6.127]], "the_16_nearest_atoms_from_the_guest_by_charge_Å": {"+5, not settled": [["O", 0.01, 0.0, -1.53], ["O", -0.01, -1.46, 0.48], ["O", 1.27, 0.72, 0.49], ["O", -1.26, 0.75, 0.47], ["La", 0.0, 0.02, 2.78], ["La", -2.35, -1.23, -1.06], ["La", 2.26, -1.38, -1.05], ["La", 0.08, 2.66, -1.04], ["O", -1.99, -1.09, 2.95], ["O", 1.97, -1.15, 2.96], ["O", 0.02, 2.3, 2.94], ["O", 0.05, 2.34, -3.34], ["O", 1.99, -1.18, -3.35], ["O", -2.04, -1.09, -3.36], ["La", 0.0, 0.02, -4.08], ["O", -1.95, -3.39, -1.53]], "+3, not settled": [["O", 0.98, 0.94, -0.85], ["O", 1.0, -0.56, 1.12], ["O", -0.31, -1.36, -0.81], ["O", -2.69, -0.9, 0.75], ["La", 1.29, 1.84, 1.91], ["La", -0.95, -2.0, 1.96], ["La", 1.44, -0.86, -2.46], ["O", -0.65, 2.83, 0.93], ["O", -2.72, 1.54, -0.99], ["La", -0.8, 2.75, -1.63], ["La", -2.74, -0.69, -1.71], ["La", -2.61, 1.45, 1.42], ["O", -0.99, 0.45, 3.14], ["O", -0.84, 0.44, -3.3], ["O", 2.99, -1.8, -1.01], ["La", 3.06, -1.87, 1.41]], "-1, not settled": [["O", -1.42, -0.79, -0.45], ["La", 2.0, -1.23, 1.58], ["La", -0.1, 2.37, 1.55], ["La", 1.99, 1.15, -1.74], ["La", -0.08, -2.31, -1.79], ["La", -2.05, 1.13, -1.78], ["La", -2.07, -1.2, 1.71], ["O", 1.89, 1.11, 2.11], ["O", -2.05, 1.11, 2.21], ["O", -0.05, -2.32, 2.22], ["O", 1.9, -1.16, -2.42], ["O", -0.04, 2.26, -2.42], ["O", -2.1, -1.19, -2.69], ["O", 3.81, 0.01, -0.08], ["O", 1.87, 3.36, -0.18], ["O", 1.93, -3.37, -0.15]], "-3, not settled": [["La", 1.88, 1.15, -1.65], ["La", -0.11, 2.27, 1.58], ["La", 1.92, -1.23, 1.59], ["O", -2.42, -1.38, -0.45], ["La", -0.3, -2.29, -1.7], ["La", -2.05, -1.17, 1.67], ["La", -2.2, 0.91, -1.65], ["O", 1.91, 1.1, 2.25], ["O", 1.8, -1.21, -2.33], ["O", -0.24, 2.23, -2.28], ["O", -0.09, -2.37, 2.28], ["O", -2.1, 1.13, 2.29], ["O", -2.03, -1.18, -2.77], ["O", 1.81, 3.32, -0.12], ["O", 3.81, -0.05, 0.02], ["O", 1.98, -3.41, -0.02]]}}}, "notes": {"on all the methods": ["Charges from +5 to −3 were calculated, in a supercell of 60 atoms whose images lie 10.0 Å apart. There, at one mean-value k-point, away from Γ, VASP relaxed 37 defect structures with PBEsol, and then, with r²SCAN, the best at each charge that the defect held. A relaxation stops, often at its first step in the second functional, once it is predicted to gain under 4 meV more in the first or 8 meV in the second (16 after its first step), and that gain is counted. One that runs out of steps may have up to 50 meV left. The size correction (after Kumagai and Oba) uses a static permittivity of 26 to 27 by axis.", "Only its likeliest places were calculated, so a lower one may have been missed.", "A guest that takes a host atom's site, and leaves that atom between the others, can count as this defect too, but the search often misses such forms. The values aren't compared with those of the two as separate defects, which may cost less.", "At a charge of −1 and −3 it has in effect taken one O's site in the first supercell, so the atom without a site is the host's.", "Only the nearest neighbours are listed, so longer bonds may be left out.", "Every value leaves out spin–orbit coupling, which in r²SCAN hardly changes the host's gap.", "The host was relaxed with its symmetry kept. On a coarser k-mesh that both codes took, VASP's gap with the supercell's PAW files differs from our DFT code's in HSE06 by +0.012 eV (+0.2%), and in DD-RSH-CAM by +0.013 eV (+0.2%).", "DD-RSH-CAM's share of exact exchange comes from the electronic permittivity in r²SCAN, and wasn't made self-consistent. Fitted to the screening in the random-phase approximation on r²SCAN's bands, its inverse range is 1.44 Å⁻¹.", "The search can miss a lower structure. In the quickest 59 settled defects of a random sample, twelve further random starting structures at each charge that they held lowered the least energy at some Fermi level by over 0.1 eV in 8, in r²SCAN's first supercell, and by up to 1.3 eV (26% of that gap). This record's search had no such random structures.", "To scale any error here, 0.1 eV is 1.9% of this crystal's gap in HSE06. The tests and other runs of ours that the methods' notes cite mostly used earlier builds of the programs."], "on r²SCAN": ["The band edges are HSE06's, by our DFT code, 5.3 eV apart, with the top placed by VASP. Aligned by the mean electrostatic potential, HSE06's valence-band top lies 0.69 eV below r²SCAN's, and its conduction-band bottom 0.35 eV above r²SCAN's, whose gap is 4.24 eV with the supercell's settings. Unless it is said below, a deep level stays put while those edges move, so its depth changes by that edge's shift.", "The defect's levels aren't settled, since at a charge of −3 a rearrangement reached the far half of the cell. Started from the same rearrangement, the perfect supercell gains nothing that matters in PBEsol, so the rearrangement is the defect's own, and reaches too far for this cell.", "The study goes on without counting those runs of the defect, so none of the numbers below is settled. As the Fermi level rises through the gap, the defect's charge goes from +5 to +3, then −1, then −3. (+5/+3) lies 2.18 eV above the valence-band top and 3.11 eV below the conduction-band bottom. It takes more than one electron at once (negative U), and there the charge +4 lies 0.84 eV higher. (+3/−1) lies 3.19 eV above the valence-band top and 2.09 eV below the conduction-band bottom. It takes more than one electron at once (negative U), and there the charge +2 lies 0.75 eV higher with its electron self-trapped (and its self-interaction taken out), +1 lies 0.82 eV higher and 0 lies 0.64 eV higher. (−1/−3) lies 3.97 eV above the valence-band top and 1.31 eV below the conduction-band bottom. It takes more than one electron at once (negative U), and there the charge −2 lies 0.58 eV higher.", "At a charge of −3, it has 6 La at 2.75 to 2.90 Å and 6 O at 2.83 to 3.31 Å, and one O atom has moved 2.7 Å away from it. At a charge of −1, it has 1 O at 1.68 Å, and one O atom has moved 1.6 Å away from it. At a charge of +3, it has 3 O at 1.61 Å, and one La atom has moved 0.9 Å away from it. At a charge of +5, it has 4 O at 1.54 Å, and 3 O atoms have moved 0.8 Å towards it.", "Formation energy, not settled: 2.56 eV with the Fermi level in mid-gap (−9.72 eV at the valence-band top and −0.51 eV at the conduction-band bottom), under the conditions of growth that favour the defect most, with a chemical potential, counted from the element at 0 K, of −0.61 eV for P, in equilibrium with solid La₄P₃O₄ (structure by analogy) and solid La₃O₃(PO₄) from the Materials Project. Where the energy is below zero, the defect would form until it had moved the Fermi level.", "At a charge of +5 and −3 at least one starting structure didn't settle, or moved atoms too far out for this cell, and is left out. Much of the conduction-band bottom lies on La, whose 4f levels r²SCAN misplaces, so the defect's levels are less sure than usual. At a charge of +5 the correction for the cell's size is 2.8 eV. It takes the charge as a point, and hasn't been tested here at so high a charge, so what rests on that state is less sure than usual.", "These further numbers aren't settled. Another state at a charge of −3 isn't counted, since a rearrangement reached the far half of the cell. If it is counted, then by r²SCAN's own states, at +5, +4, +3, +2, +1, 0, −1, −2 and −3, without the trapped one, (+3/−3) lies 2.11 eV below the conduction-band bottom. The distortion that traps the electron costs 2.25 eV, so that its light would peak at 1.69 eV.", "The chemical potentials rest on energies at 0 K in r²SCAN, by our DFT code, of the elements, the host and any competing phases, each relaxed within its symmetry and searched for lower magnetic states in small cells. Those phases were picked from lists of known and predicted crystals by earlier calculations and learned potentials' estimates, so one may have been missed. Unmeasured cells that seem to be only the host with a little of the guest weren't counted.", "The potentials depend on a compound of which our lists have no measured structure. If it isn't really so stable, the defect would usually cost less."], "on HSE06": ["The defect's levels aren't settled, since at a charge of −3 a rearrangement reached the far half of the cell. Started from the same rearrangement, the perfect supercell gains nothing that matters in PBEsol, so the rearrangement is the defect's own, and reaches too far for this cell. The study goes on without counting those runs of the defect, so none of the numbers below is settled.", "Our DFT code then relaxed the perfect cell and eleven of the defect's structures in HSE06, on the same lattice. The perfect cell's atoms moved by up to 0.01 Å, which gained 0.01 eV, and the defect's structures were given the same moves beforehand. The valence-band top and the gap of 5.23 eV are HSE06's by our DFT code for the crystal's own cell, whose atoms were relaxed likewise, but on a k-mesh and with its symmetry kept. That narrowed the gap by 0.05 eV.", "At each structure's end our DFT code searched for a lower electronic state, with the net spin free. The atoms were held in that search, so it can miss a state that is lower only once they have moved. For the states that count it found none more than 0.03 eV lower.", "As the Fermi level rises through the gap, the defect's charge goes from +5 to +3, then −1, then −3. (+5/+3) lies 2.46 eV above the valence-band top and 2.78 eV below the conduction-band bottom. It takes more than one electron at once (negative U), and there the charge +4 lies 1.20 eV higher. (+3/−1) lies 3.20 eV above the valence-band top and 2.04 eV below the conduction-band bottom. It takes more than one electron at once (negative U), and there the charge +2 lies 1.15 eV higher, +1 lies 0.76 eV higher and 0 lies 0.74 eV higher. (−1/−3) lies 3.97 eV above the valence-band top and 1.26 eV below the conduction-band bottom. It takes more than one electron at once (negative U), and there the charge −2 lies 0.68 eV higher.", "Counting from the valence-band top, the study from r²SCAN's energies, in HSE06's gap of 5.28 eV on r²SCAN's structure, has (+5/+3) at 2.18 eV; (+3/−1) at 3.19 eV; (−1/−3) at 3.97 eV.", "At a charge of −3, it has 6 La at 2.74 to 2.89 Å and 6 O at 2.83 to 3.31 Å, and one O atom has moved 2.7 Å away from it. At a charge of −1, it has 1 O at 1.68 Å, and one O atom has moved 1.6 Å away from it. At a charge of +3, it has 3 O at 1.61 Å, and one La atom has moved 0.9 Å away from it. At a charge of +5, it has 4 O at 1.54 Å, and 3 O atoms have moved 0.8 Å towards it.", "The defect's own relaxation in HSE06 gained 0.03 eV at +5, 0.02 eV at +4, 0.03 eV at +3, 0.02 eV at +2, 0.03 eV at +1, 0.01 eV at 0, 0.03 eV at −1, 0.02 eV at −2 and 0.03 eV at −3.", "At a charge of +5 and −3 at least one starting structure didn't settle, or moved atoms too far out for this cell, and is left out. Much of the conduction-band bottom lies on La, whose 4f levels r²SCAN misplaces, so the defect's levels are less sure than usual. At a charge of +5 the correction for the cell's size is 1.7 eV. It takes the charge as a point, and hasn't been tested here at so high a charge, so what rests on that state is less sure than usual.", "These further numbers aren't settled. Another state at a charge of −3 isn't counted, since a rearrangement reached the far half of the cell before the hybrid's own relaxation. If it is counted, then by HSE06's own states, at +5, +4, +3, +2, +1, 0, −1, −2 and −3, (+3/−3) lies 2.06 eV below the conduction-band bottom."], "on DD-RSH-CAM": ["The defect's levels aren't settled, since at a charge of −3 a rearrangement reached the far half of the cell. Started from the same rearrangement, the perfect supercell gains nothing that matters in PBEsol, so the rearrangement is the defect's own, and reaches too far for this cell. The study goes on without counting those runs of the defect, so none of the numbers below is settled.", "Our DFT code then relaxed the perfect cell and eleven of the defect's structures in DD-RSH-CAM, on the same lattice. The perfect cell's atoms moved by up to 0.01 Å, which gained 0.03 eV, and the defect's structures were given the same moves beforehand. The valence-band top and the gap of 6.23 eV are DD-RSH-CAM's by our DFT code for the crystal's own cell, whose atoms were relaxed likewise, but on a k-mesh and with its symmetry kept. That narrowed the gap by 0.07 eV. DD-RSH-CAM's share of exact exchange falls from 100% at short range to 22% at long range, which is the inverse of the crystal's electronic permittivity, and is half way between at 0.3 Å.", "At each structure's end our DFT code searched for a lower electronic state, with the net spin free. The atoms were held in that search, so it can miss a state that is lower only once they have moved. For the states that count it found none more than 0.03 eV lower.", "As the Fermi level rises through the gap, the defect's charge goes from +5 to +3, then −1, then −3. (+5/+3) lies 3.34 eV above the valence-band top and 2.89 eV below the conduction-band bottom. It takes more than one electron at once (negative U), and there the charge +4 lies 1.35 eV higher. (+3/−1) lies 3.94 eV above the valence-band top and 2.29 eV below the conduction-band bottom. It takes more than one electron at once (negative U), and there the charge +2 lies 1.36 eV higher, +1 lies 0.81 eV higher and 0 lies 0.79 eV higher. (−1/−3) lies 4.70 eV above the valence-band top and 1.53 eV below the conduction-band bottom. It takes more than one electron at once (negative U), and there the charge −2 lies 0.74 eV higher.", "Counting from the valence-band top, the study from r²SCAN's energies, in HSE06's gap of 5.3 eV, has (+5/+3) at 2.18 eV; (+3/−1) at 3.19 eV; (−1/−3) at 3.97 eV. That puts (+5/+3) 3.11 eV, (+3/−1) 2.09 eV and (−1/−3) 1.31 eV below HSE06's conduction-band bottom.", "At a charge of −3, it has 6 La at 2.74 to 2.90 Å and 6 O at 2.84 to 3.31 Å, and one O atom has moved 2.7 Å away from it. At a charge of −1, it has 1 O at 1.65 Å, and one O atom has moved 1.6 Å away from it. At a charge of +3, it has 3 O at 1.59 Å, and one La atom has moved 0.9 Å away from it. At a charge of +5, it has 4 O at 1.52 Å, and 3 O atoms have moved 0.8 Å towards it.", "The defect's own relaxation in DD-RSH-CAM gained 0.09 eV at +5, 0.07 eV at +4, 0.07 eV at +3, 0.06 eV at +2, 0.07 eV at +1, 0.03 eV at 0, 0.04 eV at −1, 0.03 eV at −2 and 0.05 eV at −3.", "At a charge of +5 and −3 at least one starting structure didn't settle, or moved atoms too far out for this cell, and is left out. Much of the conduction-band bottom lies on La, whose 4f levels r²SCAN misplaces, so the defect's levels are less sure than usual. At a charge of +5 the correction for the cell's size is 1.8 eV. It takes the charge as a point, and hasn't been tested here at so high a charge, so what rests on that state is less sure than usual.", "These further numbers aren't settled. Another state at a charge of −3 isn't counted, since a rearrangement reached the far half of the cell before the hybrid's own relaxation. If it is counted, then by DD-RSH-CAM's own states, at +5, +4, +3, +2, +1, 0, −1, −2 and −3, (+3/−3) lies 2.33 eV below the conduction-band bottom."]}, "run_times": ["HSE06 single point, with a search for lower states, in our DFT code (60 atoms): 315 s on 8 vCPUs (AMD EPYC).", "HSE06 relaxation, with a search for lower states, in our DFT code (60 atoms): 194 s on 8 vCPUs (AMD EPYC).", "HSE06 band edges of the host in our DFT code (5 atoms): 12 s on 16 vCPUs (AMD EPYC).", "HSE06 relaxation of the host's own cell in our DFT code (5 atoms): 23 s on 8 vCPUs (AMD EPYC).", "HSE06 band edges of the host in our DFT code (5 atoms): 26 s on 8 vCPUs (AMD EPYC).", "HSE06 relaxation, with a search for lower states, in our DFT code, 11 runs (61 atoms): 15 to 27 s each on one H200.", "DD-RSH-CAM single point, with a search for lower states, in our DFT code (60 atoms): 382 s on 8 vCPUs (AMD EPYC).", "DD-RSH-CAM relaxation, with a search for lower states, in our DFT code (60 atoms): 399 s on 8 vCPUs (AMD EPYC).", "DD-RSH-CAM band edges of the host in our DFT code (5 atoms): 14 s on 16 vCPUs (AMD EPYC).", "DD-RSH-CAM relaxation of the host's own cell in our DFT code (5 atoms): 40 s on 8 vCPUs (Intel Xeon).", "DD-RSH-CAM band edges of the host in our DFT code (5 atoms): 98 s on 8 vCPUs (Intel Xeon).", "DD-RSH-CAM relaxation, with a search for lower states, in our DFT code, 11 runs (61 atoms): 25 to 50 s each on one H200."]}